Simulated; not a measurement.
{"property": "energy of a planar fault", "host": "SiC", "host_structure": "4H", "fault": "double Shockley stacking fault (6,2) on (0 0 0 1)", "condition": "10×10²⁰ free electrons per cm³", "series": ["The double Shockley stacking fault (6,2) on (0 0 0 1) in 4H-SiC, by free carriers"], "definition": "The energy is the excess over the perfect crystal, for each unit of the fault's area. The fault's numbers are Zhdanov's, counted towards the Si face. A negative energy means that the faulted crystal lies below the perfect one. The carriers have a uniform background of opposite charge in place of dopants, in the neutral crystal's lattice. The smearing weakens their binding, and a deep level can draw only on the carriers of this short cell.", "method": "r²SCAN, with plane waves and PAW, in a periodic cell of 40 atoms with no vacuum, and one fault in its 50 Å. The stacking defines the structure, so none was searched for. The atoms and the cell relaxed along the normal, keeping the threefold symmetry. The plane waves faded out smoothly about a cutoff of 390 eV, with Gaussian smearing of 0.1 eV, and energies are taken to zero width. It was relaxed on 17×17×1 (generalised) k-points, and its energy is on 33×33×3 (generalised). The DFT code's search for lower electronic states ran on each final structure, and included magnetic ones. HSE06, PBEsol and LDA repeated it as single points on r²SCAN's structures, at 390, 390 and 390 eV. The structures were scaled by 1.000 for PBEsol and 0.994 for LDA, which brings the pure host to that functional's own volume. HSE06 took the coarser mesh, and its energies add r²SCAN's change from that to the finer one. There is no spin–orbit coupling, and no vibration or temperature. Neighbours are listed out to 2.30 Å, or to 1.22 times the nearest one's distance if that is more.", "known_errors": "Against measured intrinsic, I2 and single Shockley faults in 20 semiconductors, the median error was 10% (6 mJ/m²) in r²SCAN, 11% in HSE06, 18% in PBEsol and 29% in LDA. r²SCAN missed by a factor of 1.7 to 4.6 in ZnO, where it was low, and in GaN, InN, BeO, ZnS and ZnSe, where it was high. Other stackings' energies weren't checked. Cells half as long again moved 14 faults' energies by 1.2 mJ/m² (0.5%) on average, and at most by 9 (2.5%). The effect of strain or of carriers hasn't been checked against measurements.", "fault_energy_mJ_per_m2": {"r2SCAN": -200, "HSE06": -203, "PBEsol": -172, "LDA": -177}, "agreement": "The methods agree on the sign. They span 31, or 16% of their mean size.", "at_the_fault_r2SCAN": {"energy_for_each_cell_of_the_plane_meV": -102.4, "area_of_that_cell_ang2": 8.2, "on_the_coarser_mesh_mJ_per_m2": -207, "expansion_along_the_normal_ang": -0.023, "layers_by_cubic_or_hexagonal_stacking": "chchchchccccchchchch", "nearest_inequivalent_atoms": [{"element": "C", "height_ang": -4.09, "stacking": "cubic", "neighbours_ang": "1 Si at 1.876, 3 Si at 1.888", "bader_charge_e": -2.91}, {"element": "Si", "height_ang": -3.45, "stacking": "cubic", "neighbours_ang": "1 C at 1.878, 3 C at 1.888", "bader_charge_e": 2.88}, {"element": "C", "height_ang": -1.58, "stacking": "cubic", "neighbours_ang": "1 Si at 1.878, 3 Si at 1.885", "bader_charge_e": -2.91}, {"element": "Si", "height_ang": -0.95, "stacking": "cubic", "neighbours_ang": "4 C at 1.885", "bader_charge_e": 2.88}, {"element": "C", "height_ang": 0.94, "stacking": "cubic", "neighbours_ang": "4 Si at 1.883", "bader_charge_e": -2.91}, {"element": "Si", "height_ang": 1.56, "stacking": "cubic", "neighbours_ang": "3 C at 1.883, 1 C at 1.891", "bader_charge_e": 2.88}, {"element": "C", "height_ang": 3.45, "stacking": "cubic", "neighbours_ang": "3 Si at 1.881, 1 Si at 1.891", "bader_charge_e": -2.91}, {"element": "Si", "height_ang": 4.07, "stacking": "cubic", "neighbours_ang": "3 C at 1.881, 1 C at 1.898", "bader_charge_e": 2.88}]}, "perfect_crystal_r2SCAN": {"space_group": "P6_3mc (186)", "unstrained_cell_to_which_the_indices_refer": {"a_ang": 3.078, "b_ang": 3.078, "c_ang": 10.076, "alpha": 90.0, "beta": 90.0, "gamma": 120.0}, "bulk_modulus_at_fixed_shape_and_sites_GPa": 227, "unstrained_gap_eV": 2.61, "atoms": [{"element": "C", "neighbours_ang": "3 Si at 1.884, 1 Si at 1.895", "bader_charge_e": -2.9}, {"element": "Si", "neighbours_ang": "4 C at 1.885", "bader_charge_e": 2.89}, {"element": "C", "neighbours_ang": "4 Si at 1.886", "bader_charge_e": -2.91}, {"element": "Si", "neighbours_ang": "3 C at 1.885, 1 C at 1.895", "bader_charge_e": 2.88}]}, "structure_r2SCAN": {"space_group": "R3m (160)", "cell_ang": [[3.078, 0.0, 0.0], [1.539, 2.665, 0.0], [-1.539, 0.888, 50.359]], "atoms_ang": ["Si 0.000 0.000 0.012", "C 1.539 2.665 1.899", "Si 1.539 0.888 2.530", "C 1.539 0.888 4.424", "Si 1.539 2.665 5.049", "C 1.539 2.665 6.937", "Si 3.078 1.777 7.567", "C 3.078 1.777 9.462", "Si 1.539 2.665 10.087", "C 1.539 2.665 11.975", "Si 1.539 0.888 12.606", "C 1.539 0.888 14.499", "Si 1.539 2.665 15.128", "C 1.539 2.665 17.011", "Si 3.078 1.777 17.651", "C 3.078 1.777 19.537", "Si 1.539 2.665 20.174", "C 1.539 2.665 22.051", "Si 1.539 0.888 22.687", "C 1.539 0.888 24.566", "Si 0.000 1.777 25.196", "C 0.000 1.777 27.080", "Si 1.539 2.665 27.704", "C 1.539 2.665 29.595", "Si 1.539 0.888 30.211", "C 1.539 0.888 32.109", "Si 0.000 1.777 32.728", "C 0.000 1.777 34.633", "Si 1.539 0.888 35.250", "C 1.539 0.888 37.145", "Si 1.539 2.665 37.773", "C 1.539 2.665 39.670", "Si 1.539 0.888 40.294", "C 1.539 0.888 42.183", "Si 0.000 1.777 42.813", "C 0.000 1.777 44.708", "Si 1.539 0.888 45.333", "C 1.539 0.888 47.221", "Si 1.539 2.665 47.851", "C 1.539 2.665 49.745"]}, "notes_on_the_results": {"doubts": ["In HSE06 the DFT code warned of excitonic_instability. That is a numerical caution on a cell with little or no gap, and not a finding."]}, "run_times": ["r²SCAN relaxation of the perfect crystal, in the DFT code (8 atoms): 12 s on 8 vCPUs (AMD EPYC).", "r²SCAN relaxation of a fault, with single points of it and of the perfect crystal, in the DFT code (40 atoms): 239 s on 16 vCPUs (AMD EPYC).", "HSE06 single points on r²SCAN's structures, in the DFT code (40 atoms): 25 s on one H200.", "PBEsol search for the perfect crystal's volume, in the DFT code (8 atoms): 4 s on 8 vCPUs (AMD EPYC).", "PBEsol single points on r²SCAN's structures, in the DFT code (40 atoms): 150 s on 16 vCPUs (AMD EPYC).", "LDA search for the perfect crystal's volume, in the DFT code (8 atoms): 5 s on 8 vCPUs (AMD EPYC).", "LDA single points on r²SCAN's structures, in the DFT code (40 atoms): 146 s on 16 vCPUs (AMD EPYC)."]}